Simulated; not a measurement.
{"formula": "PrScO3", "space_group": "Pnma", "property": "relaxed structure and ground state", "method": {"name": "MS2", "program": "VASP 6.6.1", "in_general": "The crystal is relaxed with density functional theory in VASP, a plane-wave PAW code, using MS2, a meta-GGA functional, with spin. DFT starts from a learned potential's guess (PET-MAD or PET-OMat) where that lies near the starting structure, and from the starting structure too where the guess goes far. A few collinear magnetic orders are tried wherever a moment survives, and the relaxation keeps the starting symmetry unless such an order lowers it. All this is at 0 K, for perfectly ordered crystals, without zero-point energy, spin–orbit coupling, a Hubbard U or long-range dispersion forces. VASP gives the energies, forces and stresses, and our own optimiser moves the atoms and the cell, with the stress corrected for the finite cutoff. In our tests, runs on one structure settled in states up to 0.17 eV per atom apart, and volumes were up to 8% too small.", "caveats": ["Holding 4f in the core can leave false steps in formation energy against La and Lu, which keep it in the valence. We haven't measured them in MS2. A frozen 4f shell overstates the lanthanides' contraction. In our r²SCAN tests against measured cells, insulators' volumes were typically 2% too large with Pr or Nd and 1 to 2% too small with Dy to Tm, against 0.5% too large with Y, La or Lu.", "Pr's filled 4f level can really lie above the anions' bands, and narrow the gap greatly. Pr₂O₃'s measured optical gap is 3.9 eV (quoted by Boust et al., arXiv:2110.00400), while in our test HSE06 gave 5.3 with that shell frozen.", "Our PAW files hold the 4f electrons of Pr in the core, as those of a trivalent ion, so its 4f moments and levels are left out unless a method treats that shell by name."]}, "notes": ["Pr is calculated as trivalent, with its 4f electrons held in the core, so their moment and levels are left out."], "values": {"volume_Å3_per_atom": 13.02, "density_g_per_cm3": 5.97, "formation_energy_eV_per_atom": -3.585, "band_gap_eV": 4.81, "least_direct_gap_eV": 4.81, "magnetic_order_without_4f_moments": "none"}, "structure": {"cell": {"a": 5.782, "b": 8.046, "c": 5.596}, "sites": [["Pr", "4c", 0.0517, 0.25, 0.4851], ["Sc", "4a", 0, 0, 0], ["O", "4c", 0.462, 0.25, 0.6064], ["O", "8d", 0.202, 0.5568, 0.7016]], "relaxed_in": "MS2", "starting_structure": "a measured one from the Crystallography Open Database", "before_relaxation": {"space_group": "Pnma", "cell": {"a": 5.78, "b": 8.025, "c": 5.608}, "sites": [["Pr", "4c", 0.0507, 0.25, 0.4879], ["Sc", "4a", 0, 0, 0], ["O", "4c", 0.4605, 0.25, 0.6052], ["O", "8d", 0.1992, 0.5555, 0.6977]]}}, "measured": ["Measured at 298 K: a = 5.780 Å, b = 8.025 Å and c = 5.608 Å (Gesing et al., Zeitschrift für Kristallographie - New Crystal Structures 224, 365, 2009; COD 8103032). The relaxed volume is 0.1% larger. In the measured cell, the relaxed fractional coordinates put every atom within 0.03 Å of its measured place."], "notes_on_the_results": {"notes": ["Relaxed PrScO₃: space group Pnma, 20 atoms in the primitive cell, 13.02 Å³ per atom, 5.97 g/cm³", "Neighbours: Pr has 8 O at 2.34 to 2.88 Å [1 more O at 3.35 Å]. Sc has 6 O (2 at 2.09 and 4 at 2.11 Å) [ScO₆ octahedron]. O1 has 2 Sc at 2.11 Å (145° apart) and 2 Pr at 2.34 and 2.47 Å. O2 has 2 Sc at 2.09 and 2.11 Å (147° apart) and 3 Pr (1 at 2.38, 1 at 2.64 and 1 at 2.88 Å). The shortest Pr–Sc distance is 3.28 Å and Pr–Pr 3.91 Å.", "Formation energy: −3.585 eV per atom, from double hcp Pr (space group P6_3/mmc), hcp Sc (space group P6_3/mmc, ferromagnetic in MS2, unlike the real metal) and O₂ molecules.", "Holding 4f in the core can leave false steps in formation energy against La and Lu, which keep it in the valence. We haven't measured them in MS2. A frozen 4f shell overstates the lanthanides' contraction. In our r²SCAN tests against measured cells, insulators' volumes were typically 2% too large with Pr or Nd and 1 to 2% too small with Dy to Tm, against 0.5% too large with Y, La or Lu. Pr's filled 4f level can really lie above the anions' bands, and narrow the gap greatly. Pr₂O₃'s measured optical gap is 3.9 eV (quoted by Boust et al., arXiv:2110.00400), while in our test HSE06 gave 5.3 with that shell frozen.", "Magnetism: no moments survive from a start with parallel spins. Pr's 4f moment is left out, since its 4f electrons are held in the core.", "Band gap (MS2): 4.81 eV, direct, at Γ. The valence bands are as high at a point near k = (0.14, 0, 0.23), to within 0.01 eV. Here k is in the reciprocal axes of the conventional cell."]}, "run_times": {"this_calculation": ["VASP, MS2 single point, 2 runs (20 atoms): 10 min (24 k-points, spin-polarised, light settings) and 11 min (90 k-points) on 4 vCPUs (AMD EPYC).", "The learned potential PET-OMat, finite-difference Hessian to precondition DFT's relaxation (20 atoms): 11 s on 4 vCPUs (AMD EPYC).", "VASP, MS2 relaxation (20 atoms, 24 k-points, 3 steps): 8.6 min on 16 vCPUs (AMD EPYC).", "VASP, MS2 single point with band energies (20 atoms, 36 k-points, bands at 107 k-points): 11 min on 16 vCPUs (AMD EPYC).", "Together these used 6.6 vCPU-hours."]}}